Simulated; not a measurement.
{"material": "amorphous Zr₀.₈Sc₀.₂O₁.₉ on GaN", "family": "amorphous insulators on GaN and silicon carbide", "design": {"channel": "GaN", "host": "Zr", "guest": "Sc", "share": 0.2, "nitrogen": 0}, "what": "one periodic stack of amorphous Zr₀.₈Sc₀.₂O₁.₉ and GaN(0001), with two interfaces", "formula": "Ga120Sc8Zr32H18N120O85", "method": "Quenched from the melt with the learned potential PET-MAD, and partly relaxed in r²SCAN with the channel's inner planes held. The barriers use this stack's line-up, HSE06 edges for the channel, and dielectric-dependent PBE0 edges for the vibrating glass. The channel is two mirrored halves, whose backs are capped with hydrogen and face each other across a gap.", "check_against_measurements": {"summary": "Barriers for holes were compared with 18 photoemission values from three groups, mostly of simple oxides on GaN. A change of insulator within one group's values was 0.63 eV off, against 1.03 eV for predicting no change, but among the metal oxides alone it was hardly better than predicting no change. Barriers for electrons failed the same check (1.6 eV off, no better than no change), and oxynitrides, the interface's own dipole and the other properties are unchecked.", "properties": {"barrier for holes": {"bar": "missed, with an error in a change of 0.63 eV, where 0.5 was allowed and predicting no change gives 1.03", "least_change_taken_as_resolved": "0.65 eV"}}, "failed": {"barrier for electrons": "an error in a change of 1.63 eV, against a bar of 0.50 and 1.60 for predicting no change"}}, "known_limit": "Against 12 measured cases on GaN and SiC, ten of this method's conduction edges were within about 0.8 eV, as often high as low. MgO's was about 3 eV too low, and that of an oxide of Al and Ti 1.5 eV too high. So a change in the barrier for electrons between insulators was no better than predicting none.", "caveats": ["By our own rule, a cell is partly crystallised if its cations' strongest Bragg peak is over half a perfect crystal's. Glassy ones have 0.15 to 0.4 of it, and some lie between.", "The hybrid's gaps of these glasses can miss those of real films by about 2 eV either way. Silica's is 9.9 eV against a measured 8.9 (Afanas'ev and Stesmans, 2000), and MgO's barriers on GaN are 2.3 eV for holes and 0.1 for electrons, against a measured 1.2 and 2.8 (Supardan and colleagues, 2019)."], "against_photoemission": "This very pair wasn't compared. In the check's ZrO₂ on GaN, the insulator's conduction edge over the channel's valence edge is 0.32 eV below one group's measured value, and the barrier for holes is 0.75 eV above one group's measured value. This design may miss by another amount.", "quench_ps": 13.8, "partly_crystallised": false, "strongest_bragg_peak_of_the_cations": 0.337, "barriers_ev": {"electrons": 1.608, "holes": 0.962}, "r2scan_gap_at_one_k_point_ev": 2.164, "largest_force_left_ev_angstrom": 0.065, "structure_from_learned_potential": {"lattice_angstrom": [[9.567, 5.524, 0.0], [-9.567, 5.524, 0.0], [0.0, 0.0, 46.879]], "sites_fractional": [["Ga", 0.0013, 0.504, 0.598], ["Ga", 0.1642, 0.8363, 0.5971], ["Ga", 0.999, 0.0012, 0.5986], ["Ga", 0.1627, 0.3311, 0.5989], ["Ga", 0.3341, 0.6675, 0.5958], ["Ga", 0.3318, 0.1692, 0.6], ["Ga", 0.5004, 0.499, 0.5967], ["Ga", 0.6681, 0.8366, 0.5988], ["Ga", 0.4983, 1.0, 0.5998], ["Ga", 0.6643, 0.332, 0.6], ["Ga", 0.8306, 0.6656, 0.5974], ["Ga", 0.8301, 0.17, 0.5993], ["N", 0.1681, 0.6703, 0.584], ["N", 0.3331, 0.0035, 0.5858], ["N", 0.1658, 0.1668, 0.5849], ["N", 0.3306, 0.4974, 0.5849], ["N", 0.5007, 0.8358, 0.5846], ["N", 0.499, 0.3323, 0.5848], ["N", 0.6648, 0.6682, 0.5841], ["N", 0.8334, 0.0041, 0.5858], ["N", 0.6637, 0.1665, 0.5849], ["N", 0.8312, 0.4975, 0.5853], ["N", 0.9978, 0.835, 0.584], ["N", 0.9983, 0.3345, 0.5849], ["Ga", 0.1665, 0.667, 0.5426], ["Ga", 0.334, 0.0011, 0.5437], ["Ga", 0.1669, 0.1666, 0.5434], ["Ga", 0.3326, 0.4989, 0.543], ["Ga", 0.5008, 0.8346, 0.5431], ["Ga", 0.5, 0.3325, 0.5433], ["Ga", 0.6666, 0.6672, 0.5429], ["Ga", 0.8336, 0.0009, 0.5436], ["Ga", 0.6663, 0.1668, 0.5436], ["Ga", 0.8326, 0.499, 0.5434], ["Ga", 0.9997, 0.8338, 0.5428], ["Ga", 0.9996, 0.3331, 0.5434], ["N", 0.0, 0.5, 0.5295], ["N", 0.1667, 0.8333, 0.5295], ["N", 0.0, 0.0, 0.5295], ["N", 0.1667, 0.3333, 0.5295], ["N", 0.3333, 0.6667, 0.5295], ["N", 0.3333, 0.1667, 0.5295], ["N", 0.5, 0.5, 0.5295], ["N", 0.6667, 0.8333, 0.5295], ["N", 0.5, 0.0, 0.5295], ["N", 0.6667, 0.3333, 0.5295], ["N", 0.8333, 0.6667, 0.5295], ["N", 0.8333, 0.1667, 0.5295], ["Ga", 0.0, 0.5, 0.4877], ["Ga", 0.1667, 0.8333, 0.4877], ["Ga", 0.0, 0.0, 0.4877], ["Ga", 0.1667, 0.3333, 0.4877], ["Ga", 0.3333, 0.6667, 0.4877], ["Ga", 0.3333, 0.1667, 0.4877], ["Ga", 0.5, 0.5, 0.4877], ["Ga", 0.6667, 0.8333, 0.4877], ["Ga", 0.5, 0.0, 0.4877], ["Ga", 0.6667, 0.3333, 0.4877], ["Ga", 0.8333, 0.6667, 0.4877], ["Ga", 0.8333, 0.1667, 0.4877], ["N", 0.1667, 0.6667, 0.4741], ["N", 0.3333, 1.0, 0.4741], ["N", 0.1667, 0.1667, 0.4741], ["N", 0.3333, 0.5, 0.4741], ["N", 0.5, 0.8333, 0.4741], ["N", 0.5, 0.3333, 0.4741], ["N", 0.6667, 0.6667, 0.4741], ["N", 0.8333, 1.0, 0.4741], ["N", 0.6667, 0.1667, 0.4741], ["N", 0.8333, 0.5, 0.4741], ["N", 0.0, 0.8333, 0.4741], ["N", 1.0, 0.3333, 0.4741], ["Ga", 0.1667, 0.6667, 0.4323], ["Ga", 0.3333, 1.0, 0.4323], ["Ga", 0.1667, 0.1667, 0.4323], ["Ga", 0.3333, 0.5, 0.4323], ["Ga", 0.5, 0.8333, 0.4323], ["Ga", 0.5, 0.3333, 0.4323], ["Ga", 0.6667, 0.6667, 0.4323], ["Ga", 0.8333, 1.0, 0.4323], ["Ga", 0.6667, 0.1667, 0.4323], ["Ga", 0.8333, 0.5, 0.4323], ["Ga", 0.0, 0.8333, 0.4323], ["Ga", 1.0, 0.3333, 0.4323], ["N", 0.0, 0.5, 0.4187], ["N", 0.1667, 0.8333, 0.4187], ["N", 0.0, 0.0, 0.4187], ["N", 0.1667, 0.3333, 0.4187], ["N", 0.3333, 0.6667, 0.4187], ["N", 0.3333, 0.1667, 0.4187], ["N", 0.5, 0.5, 0.4187], ["N", 0.6667, 0.8333, 0.4187], ["N", 0.5, 0.0, 0.4187], ["N", 0.6667, 0.3333, 0.4187], ["N", 0.8333, 0.6667, 0.4187], ["N", 0.8333, 0.1667, 0.4187], ["Ga", 0.0, 0.5, 0.3769], ["Ga", 0.1667, 0.8333, 0.3769], ["Ga", 0.0, 0.0, 0.3769], ["Ga", 0.1667, 0.3333, 0.3769], ["Ga", 0.3333, 0.6667, 0.3769], ["Ga", 0.3333, 0.1667, 0.3769], ["Ga", 0.5, 0.5, 0.3769], ["Ga", 0.6667, 0.8333, 0.3769], ["Ga", 0.5, 0.0, 0.3769], ["Ga", 0.6667, 0.3333, 0.3769], ["Ga", 0.8333, 0.6667, 0.3769], ["Ga", 0.8333, 0.1667, 0.3769], ["N", 0.1667, 0.6667, 0.3633], ["N", 0.3333, 1.0, 0.3633], ["N", 0.1667, 0.1667, 0.3633], ["N", 0.3333, 0.5, 0.3633], ["N", 0.5, 0.8333, 0.3633], ["N", 0.5, 0.3333, 0.3633], ["N", 0.6667, 0.6667, 0.3633], ["N", 0.8333, 1.0, 0.3633], ["N", 0.6667, 0.1667, 0.3633], ["N", 0.8333, 0.5, 0.3633], ["N", 0.0, 0.8333, 0.3633], ["N", 1.0, 0.3333, 0.3633], ["H", 0.3333, 1.0, 0.3415], ["H", 0.1667, 0.1667, 0.3415], ["H", 0.3333, 0.5, 0.3415], ["H", 0.5, 0.8333, 0.3415], ["H", 0.6667, 0.6667, 0.3415], ["H", 0.6667, 0.1667, 0.3415], ["H", 0.8333, 0.5, 0.3415], ["H", 0.0, 0.8333, 0.3415], ["H", 1.0, 0.3333, 0.3415], ["Ga", 0.0053, 0.5059, 0.0], ["Ga", 0.1744, 0.8371, 0.0003], ["Ga", 0.0013, 0.9979, 0.9996], ["Ga", 0.1665, 0.3302, 0.9993], ["Ga", 0.338, 0.6719, 0.9993], ["Ga", 0.3355, 0.1666, 0.0019], ["Ga", 0.5028, 0.5017, 0.0075], ["Ga", 0.671, 0.8364, 0.001], ["Ga", 0.5032, 0.0005, 0.0002], ["Ga", 0.6728, 0.3376, 0.9998], ["Ga", 0.8374, 0.667, 0.0012], ["Ga", 0.8354, 0.1688, 0.998], ["N", 0.1721, 0.6691, 0.0141], ["N", 0.3393, 0.0015, 0.0148], ["N", 0.1668, 0.1651, 0.0141], ["N", 0.3338, 0.5008, 0.0126], ["N", 0.504, 0.8343, 0.0141], ["N", 0.5052, 0.3359, 0.0141], ["N", 0.6702, 0.6688, 0.0146], ["N", 0.8367, 0.0035, 0.0135], ["N", 0.67, 0.1692, 0.0131], ["N", 0.8372, 0.5017, 0.0144], ["N", 0.0045, 0.8339, 0.0136], ["N", 0.0016, 0.3362, 0.0127], ["Ga", 0.1671, 0.6671, 0.0553], ["Ga", 0.3342, 0.9994, 0.0558], ["Ga", 0.166, 0.1661, 0.0554], ["Ga", 0.3311, 0.5001, 0.0557], ["Ga", 0.5003, 0.8336, 0.0554], ["Ga", 0.501, 0.3319, 0.0563], ["Ga", 0.6689, 0.6687, 0.0566], ["Ga", 0.8344, 0.0015, 0.0551], ["Ga", 0.6675, 0.1667, 0.0549], ["Ga", 0.8341, 0.5, 0.0556], ["Ga", 0.0013, 0.8341, 0.0553], ["Ga", 0.9994, 0.3334, 0.0547], ["N", 0.0, 0.5, 0.0691], ["N", 0.1667, 0.8333, 0.0691], ["N", 0.0, 0.0, 0.0691], ["N", 0.1667, 0.3333, 0.0691], ["N", 0.3333, 0.6667, 0.0691], ["N", 0.3333, 0.1667, 0.0691], ["N", 0.5, 0.5, 0.0691], ["N", 0.6667, 0.8333, 0.0691], ["N", 0.5, 0.0, 0.0691], ["N", 0.6667, 0.3333, 0.0691], ["N", 0.8333, 0.6667, 0.0691], ["N", 0.8333, 0.1667, 0.0691], ["Ga", 0.0, 0.5, 0.1108], ["Ga", 0.1667, 0.8333, 0.1108], ["Ga", 0.0, 0.0, 0.1108], ["Ga", 0.1667, 0.3333, 0.1108], ["Ga", 0.3333, 0.6667, 0.1108], ["Ga", 0.3333, 0.1667, 0.1108], ["Ga", 0.5, 0.5, 0.1108], ["Ga", 0.6667, 0.8333, 0.1108], ["Ga", 0.5, 0.0, 0.1108], ["Ga", 0.6667, 0.3333, 0.1108], ["Ga", 0.8333, 0.6667, 0.1108], ["Ga", 0.8333, 0.1667, 0.1108], ["N", 0.1667, 0.6667, 0.1245], ["N", 0.3333, 1.0, 0.1245], ["N", 0.1667, 0.1667, 0.1245], ["N", 0.3333, 0.5, 0.1245], ["N", 0.5, 0.8333, 0.1245], ["N", 0.5, 0.3333, 0.1245], ["N", 0.6667, 0.6667, 0.1245], ["N", 0.8333, 1.0, 0.1245], ["N", 0.6667, 0.1667, 0.1245], ["N", 0.8333, 0.5, 0.1245], ["N", 0.0, 0.8333, 0.1245], ["N", 1.0, 0.3333, 0.1245], ["Ga", 0.1667, 0.6667, 0.1662], ["Ga", 0.3333, 1.0, 0.1662], ["Ga", 0.1667, 0.1667, 0.1662], ["Ga", 0.3333, 0.5, 0.1662], ["Ga", 0.5, 0.8333, 0.1662], ["Ga", 0.5, 0.3333, 0.1662], ["Ga", 0.6667, 0.6667, 0.1662], ["Ga", 0.8333, 1.0, 0.1662], ["Ga", 0.6667, 0.1667, 0.1662], ["Ga", 0.8333, 0.5, 0.1662], ["Ga", 0.0, 0.8333, 0.1662], ["Ga", 1.0, 0.3333, 0.1662], ["N", 0.0, 0.5, 0.1799], ["N", 0.1667, 0.8333, 0.1799], ["N", 0.0, 0.0, 0.1799], ["N", 0.1667, 0.3333, 0.1799], ["N", 0.3333, 0.6667, 0.1799], ["N", 0.3333, 0.1667, 0.1799], ["N", 0.5, 0.5, 0.1799], ["N", 0.6667, 0.8333, 0.1799], ["N", 0.5, 0.0, 0.1799], ["N", 0.6667, 0.3333, 0.1799], ["N", 0.8333, 0.6667, 0.1799], ["N", 0.8333, 0.1667, 0.1799], ["Ga", 0.0, 0.5, 0.2216], ["Ga", 0.1667, 0.8333, 0.2216], ["Ga", 0.0, 0.0, 0.2216], ["Ga", 0.1667, 0.3333, 0.2216], ["Ga", 0.3333, 0.6667, 0.2216], ["Ga", 0.3333, 0.1667, 0.2216], ["Ga", 0.5, 0.5, 0.2216], ["Ga", 0.6667, 0.8333, 0.2216], ["Ga", 0.5, 0.0, 0.2216], ["Ga", 0.6667, 0.3333, 0.2216], ["Ga", 0.8333, 0.6667, 0.2216], ["Ga", 0.8333, 0.1667, 0.2216], ["N", 0.1667, 0.6667, 0.2353], ["N", 0.3333, 1.0, 0.2353], ["N", 0.1667, 0.1667, 0.2353], ["N", 0.3333, 0.5, 0.2353], ["N", 0.5, 0.8333, 0.2353], ["N", 0.5, 0.3333, 0.2353], ["N", 0.6667, 0.6667, 0.2353], ["N", 0.8333, 1.0, 0.2353], ["N", 0.6667, 0.1667, 0.2353], ["N", 0.8333, 0.5, 0.2353], ["N", 0.0, 0.8333, 0.2353], ["N", 1.0, 0.3333, 0.2353], ["H", 0.3333, 1.0, 0.257], ["H", 0.1667, 0.1667, 0.257], ["H", 0.3333, 0.5, 0.257], ["H", 0.5, 0.8333, 0.257], ["H", 0.6667, 0.6667, 0.257], ["H", 0.6667, 0.1667, 0.257], ["H", 0.8333, 0.5, 0.257], ["H", 0.0, 0.8333, 0.257], ["H", 1.0, 0.3333, 0.257], ["Zr", 0.698, 0.6575, 0.7199], ["O", 0.1462, 0.3043, 0.9611], ["Zr", 0.2714, 0.034, 0.9324], ["O", 0.0648, 0.3214, 0.8031], ["Zr", 0.2065, 0.9038, 0.7184], ["O", 0.3973, 0.9473, 0.738], ["O", 0.6288, 0.7961, 0.7291], ["Sc", 0.2672, 0.1962, 0.7672], ["O", 0.529, 0.9982, 0.961], ["O", 0.0793, 0.7198, 0.74], ["O", 0.8202, 0.1973, 0.6386], ["O", 0.1321, 0.3027, 0.638], ["Zr", 0.5262, 0.8419, 0.9346], ["Zr", 0.1931, 0.7022, 0.9329], ["Zr", 0.8468, 0.1927, 0.7206], ["Zr", 0.9291, 0.6599, 0.772], ["Zr", 0.9747, 0.0727, 0.871], ["O", 0.366, 0.7756, 0.9083], ["Zr", 0.2389, 0.4171, 0.8348], ["O", 0.8662, 0.9641, 0.8027], ["O", 0.0402, 0.2399, 0.693], ["O", 0.1912, 0.1326, 0.9099], ["O", 0.8898, 0.1759, 0.8491], ["O", 0.8361, 0.6737, 0.6357], ["O", 0.9765, 0.9782, 0.9601], ["O", 0.3383, 0.4365, 0.7956], ["O", 0.1507, 0.8224, 0.6366], ["O", 0.6292, 0.0187, 0.9073], ["O", 0.2248, 0.1099, 0.8048], ["O", 0.6904, 0.2193, 0.7426], ["O", 0.6221, 0.7468, 0.9099], ["O", 0.3565, 0.0622, 0.8577], ["Zr", 0.9757, 0.5336, 0.7119], ["O", 0.0298, 0.5724, 0.9065], ["Zr", 0.2145, 0.952, 0.8247], ["O", 0.5305, 0.2132, 0.692], ["O", 0.1562, 0.7606, 0.8483], ["O", 0.5214, 0.38, 0.8804], ["Zr", 0.1984, 0.6972, 0.659], ["O", 0.8205, 0.6572, 0.9622], ["Sc", 0.9946, 0.345, 0.6589], ["O", 0.6353, 0.3114, 0.6392], ["O", 0.8486, 0.668, 0.9091], ["Zr", 0.5263, 0.0492, 0.8735], ["O", 0.6118, 0.4803, 0.696], ["O", 0.5057, 0.0031, 0.6389], ["O", 0.9044, 0.975, 0.9091], ["O", 0.7704, 0.6053, 0.8029], ["O", 0.433, 0.6253, 0.6954], ["O", 0.2057, 0.3309, 0.7473], ["Zr", 0.5962, 0.7387, 0.8675], ["Zr", 0.8114, 0.8015, 0.934], ["O", 0.0172, 0.5497, 0.9612], ["Zr", 0.5294, 0.0755, 0.7715], ["O", 0.0141, 0.4052, 0.7379], ["O", 0.6796, 0.117, 0.7995], ["O", 0.818, 0.7646, 0.756], ["Sc", 0.8697, 0.1512, 0.8056], ["Zr", 0.002, 0.1606, 0.9376], ["O", 0.4547, 0.1153, 0.9104], ["O", 0.6975, 0.3501, 0.9607], ["O", 0.3488, 0.6951, 0.9602], ["O", 0.8077, 0.5229, 0.7349], ["Zr", 0.4372, 0.788, 0.7252], ["Sc", 0.3372, 0.2148, 0.8781], ["O", 0.8278, 0.7785, 0.6913], ["O", 0.3758, 0.9353, 0.804], ["O", 0.039, 0.5196, 0.6367], ["Zr", 0.8541, 0.5143, 0.935], ["O", 0.0425, 0.7031, 0.6854], ["Zr", 0.5085, 0.6643, 0.6553], ["O", 0.8437, 0.0859, 0.7562], ["Zr", 0.6034, 0.3351, 0.728], ["Sc", 0.0211, 0.7265, 0.8811], ["O", 0.5188, 0.8762, 0.8503], ["Zr", 0.7299, 0.8833, 0.7674], ["Zr", 0.9029, 0.3379, 0.8749], ["O", 0.8862, 0.5108, 0.855], ["O", 0.465, 0.2197, 0.7604], ["Zr", 0.6634, 0.4313, 0.8514], ["O", 0.5632, 0.492, 0.7516], ["O", 0.3457, 0.6678, 0.6365], ["O", 0.502, 0.5009, 0.637], ["O", 0.6693, 0.8174, 0.9618], ["O", 0.6959, 0.0593, 0.6961], ["O", 0.1594, 0.8455, 0.9095], ["O", 0.7918, 0.337, 0.9111], ["Zr", 0.8533, 0.8018, 0.8258], ["O", 0.0247, 0.9135, 0.8541], ["O", 0.318, 0.326, 0.6882], ["Zr", 0.5506, 0.5201, 0.7928], ["O", 0.0105, 0.9985, 0.6385], ["O", 0.8474, 0.3479, 0.691], ["O", 0.7849, 0.9012, 0.8561], ["O", 0.1874, 0.0257, 0.7448], ["O", 0.5298, 0.8724, 0.7702], ["O", 0.9901, 0.2397, 0.8993], ["Zr", 0.2361, 0.4263, 0.7094], ["Zr", 0.4415, 0.7892, 0.8111], ["O", 0.5374, 0.3705, 0.8187], ["O", 0.8359, 0.1637, 0.9578], ["O", 0.6769, 0.2373, 0.8608], ["O", 0.6041, 0.7321, 0.8023], ["O", 0.3243, 0.1943, 0.6395], ["O", 0.999, 0.5334, 0.787], ["O", 0.6577, 0.8274, 0.638], ["O", 0.7048, 0.6425, 0.8537], ["O", 0.1437, 0.99, 0.686], ["O", 0.1359, 0.5185, 0.6871], ["Sc", 0.5003, 0.3436, 0.6635], ["O", 0.253, 0.6168, 0.807], ["Zr", 0.1533, 0.4645, 0.7721], ["Zr", 0.9685, 0.8159, 0.6607], ["Zr", 0.641, 0.1486, 0.6635], ["O", 0.4173, 0.588, 0.8486], ["O", 0.0965, 0.4571, 0.8544], ["O", 0.2025, 0.8534, 0.9614], ["Zr", 0.1599, 0.1623, 0.6649], ["Sc", 0.6551, 0.1744, 0.9364], ["O", 0.3455, 0.1621, 0.9641], ["Sc", 0.0645, 0.5837, 0.8281], ["O", 0.027, 0.8056, 0.803], ["O", 0.298, 0.6088, 0.7428], ["O", 0.3218, 0.8101, 0.6926], ["O", 0.1891, 0.2405, 0.8568]]}, "structure_after_r2scan": {"lattice_angstrom": [[9.567, 5.524, 0.0], [-9.567, 5.524, 0.0], [0.0, 0.0, 46.879]], "sites_fractional": [["Ga", 0.9991, 0.5003, 0.5976], ["Ga", 0.1616, 0.8333, 0.5976], ["Ga", 0.9963, 0.9974, 0.5987], ["Ga", 0.1601, 0.3275, 0.5988], ["Ga", 0.3322, 0.6653, 0.596], ["Ga", 0.3297, 0.1664, 0.5999], ["Ga", 0.4984, 0.4969, 0.5972], ["Ga", 0.6662, 0.8334, 0.5985], ["Ga", 0.4969, 0.9977, 0.5996], ["Ga", 0.6618, 0.3294, 0.6], ["Ga", 0.829, 0.6627, 0.5972], ["Ga", 0.8278, 0.1676, 0.5989], ["N", 0.1664, 0.6679, 0.5841], ["N", 0.3308, 0.0005, 0.5858], ["N", 0.1634, 0.1634, 0.5849], ["N", 0.3286, 0.495, 0.5851], ["N", 0.499, 0.8331, 0.5845], ["N", 0.4968, 0.3305, 0.585], ["N", 0.663, 0.6652, 0.5841], ["N", 0.8315, 0.0016, 0.5857], ["N", 0.6616, 0.1646, 0.5847], ["N", 0.8293, 0.4947, 0.5851], ["N", 0.9958, 0.8322, 0.584], ["N", 0.9967, 0.3317, 0.5846], ["Ga", 0.1665, 0.667, 0.5427], ["Ga", 0.3336, 0.0007, 0.5438], ["Ga", 0.1665, 0.1662, 0.5435], ["Ga", 0.3324, 0.4986, 0.5431], ["Ga", 0.5006, 0.8343, 0.5431], ["Ga", 0.4998, 0.3324, 0.5434], ["Ga", 0.6663, 0.6668, 0.5429], ["Ga", 0.8334, 0.0007, 0.5436], ["Ga", 0.666, 0.1666, 0.5435], ["Ga", 0.8323, 0.4986, 0.5434], ["Ga", 0.9996, 0.8336, 0.5429], ["Ga", 0.9995, 0.3328, 0.5433], ["N", 0.0, 0.5, 0.5295], ["N", 0.1667, 0.8333, 0.5295], ["N", 0.0, 0.0, 0.5295], ["N", 0.1667, 0.3333, 0.5295], ["N", 0.3333, 0.6667, 0.5295], ["N", 0.3333, 0.1667, 0.5295], ["N", 0.5, 0.5, 0.5295], ["N", 0.6667, 0.8333, 0.5295], ["N", 0.5, 0.0, 0.5295], ["N", 0.6667, 0.3333, 0.5295], ["N", 0.8333, 0.6667, 0.5295], ["N", 0.8333, 0.1667, 0.5295], ["Ga", 0.0, 0.5, 0.4877], ["Ga", 0.1667, 0.8333, 0.4877], ["Ga", 0.0, 0.0, 0.4877], ["Ga", 0.1667, 0.3333, 0.4877], ["Ga", 0.3333, 0.6667, 0.4877], ["Ga", 0.3333, 0.1667, 0.4877], ["Ga", 0.5, 0.5, 0.4877], ["Ga", 0.6667, 0.8333, 0.4877], ["Ga", 0.5, 0.0, 0.4877], ["Ga", 0.6667, 0.3333, 0.4877], ["Ga", 0.8333, 0.6667, 0.4877], ["Ga", 0.8333, 0.1667, 0.4877], ["N", 0.1667, 0.6667, 0.4741], ["N", 0.3333, 1.0, 0.4741], ["N", 0.1667, 0.1667, 0.4741], ["N", 0.3333, 0.5, 0.4741], ["N", 0.5, 0.8333, 0.4741], ["N", 0.5, 0.3333, 0.4741], ["N", 0.6667, 0.6667, 0.4741], ["N", 0.8333, 1.0, 0.4741], ["N", 0.6667, 0.1667, 0.4741], ["N", 0.8333, 0.5, 0.4741], ["N", 0.0, 0.8333, 0.4741], ["N", 1.0, 0.3333, 0.4741], ["Ga", 0.1667, 0.6667, 0.4323], ["Ga", 0.3333, 1.0, 0.4323], ["Ga", 0.1667, 0.1667, 0.4323], ["Ga", 0.3333, 0.5, 0.4323], ["Ga", 0.5, 0.8333, 0.4323], ["Ga", 0.5, 0.3333, 0.4323], ["Ga", 0.6667, 0.6667, 0.4323], ["Ga", 0.8333, 1.0, 0.4323], ["Ga", 0.6667, 0.1667, 0.4323], ["Ga", 0.8333, 0.5, 0.4323], ["Ga", 0.0, 0.8333, 0.4323], ["Ga", 1.0, 0.3333, 0.4323], ["N", 0.0, 0.5, 0.4187], ["N", 0.1667, 0.8333, 0.4187], ["N", 0.0, 0.0, 0.4187], ["N", 0.1667, 0.3333, 0.4187], ["N", 0.3333, 0.6667, 0.4187], ["N", 0.3333, 0.1667, 0.4187], ["N", 0.5, 0.5, 0.4187], ["N", 0.6667, 0.8333, 0.4187], ["N", 0.5, 0.0, 0.4187], ["N", 0.6667, 0.3333, 0.4187], ["N", 0.8333, 0.6667, 0.4187], ["N", 0.8333, 0.1667, 0.4187], ["Ga", 0.0, 0.5, 0.3769], ["Ga", 0.1667, 0.8333, 0.3769], ["Ga", 0.0, 0.0, 0.3769], ["Ga", 0.1667, 0.3333, 0.3769], ["Ga", 0.3333, 0.6667, 0.3769], ["Ga", 0.3333, 0.1667, 0.3769], ["Ga", 0.5, 0.5, 0.3769], ["Ga", 0.6667, 0.8333, 0.3769], ["Ga", 0.5, 0.0, 0.3769], ["Ga", 0.6667, 0.3333, 0.3769], ["Ga", 0.8333, 0.6667, 0.3769], ["Ga", 0.8333, 0.1667, 0.3769], ["N", 0.1667, 0.6667, 0.3633], ["N", 0.3333, 1.0, 0.3633], ["N", 0.1667, 0.1667, 0.3633], ["N", 0.3333, 0.5, 0.3633], ["N", 0.5, 0.8333, 0.3633], ["N", 0.5, 0.3333, 0.3633], ["N", 0.6667, 0.6667, 0.3633], ["N", 0.8333, 1.0, 0.3633], ["N", 0.6667, 0.1667, 0.3633], ["N", 0.8333, 0.5, 0.3633], ["N", 0.0, 0.8333, 0.3633], ["N", 1.0, 0.3333, 0.3633], ["H", 0.3333, 1.0, 0.3415], ["H", 0.1667, 0.1667, 0.3415], ["H", 0.3333, 0.5, 0.3415], ["H", 0.5, 0.8333, 0.3415], ["H", 0.6667, 0.6667, 0.3415], ["H", 0.6667, 0.1667, 0.3415], ["H", 0.8333, 0.5, 0.3415], ["H", 0.0, 0.8333, 0.3415], ["H", 1.0, 0.3333, 0.3415], ["Ga", 0.0043, 0.5065, 0.9996], ["Ga", 0.1742, 0.8374, 0.0005], ["Ga", 0.0013, 0.9976, 0.9989], ["Ga", 0.1664, 0.3307, 0.9987], ["Ga", 0.3368, 0.6718, 0.999], ["Ga", 0.335, 0.167, 0.0015], ["Ga", 0.5028, 0.5017, 0.0068], ["Ga", 0.6697, 0.8359, 0.0005], ["Ga", 0.5036, 0.0012, 0.9999], ["Ga", 0.6732, 0.3369, 0.9998], ["Ga", 0.8363, 0.6666, 0.0006], ["Ga", 0.8378, 0.1683, 0.9981], ["N", 0.1715, 0.6693, 0.014], ["N", 0.3399, 0.0026, 0.0147], ["N", 0.166, 0.1654, 0.0139], ["N", 0.3338, 0.501, 0.0125], ["N", 0.5032, 0.8343, 0.014], ["N", 0.5054, 0.3359, 0.014], ["N", 0.6698, 0.669, 0.0144], ["N", 0.8368, 0.0021, 0.0133], ["N", 0.6716, 0.1689, 0.0131], ["N", 0.8368, 0.5022, 0.0143], ["N", 0.0037, 0.8336, 0.0134], ["N", 0.0021, 0.3372, 0.0126], ["Ga", 0.167, 0.667, 0.0552], ["Ga", 0.3344, 0.9997, 0.0556], ["Ga", 0.1657, 0.166, 0.0551], ["Ga", 0.3311, 0.5001, 0.0555], ["Ga", 0.5002, 0.8337, 0.0552], ["Ga", 0.501, 0.332, 0.0561], ["Ga", 0.6688, 0.6688, 0.0563], ["Ga", 0.8344, 0.0012, 0.0549], ["Ga", 0.6676, 0.1666, 0.0548], ["Ga", 0.8341, 0.5002, 0.0554], ["Ga", 0.0011, 0.834, 0.0551], ["Ga", 0.9995, 0.3337, 0.0545], ["N", 0.0, 0.5, 0.0691], ["N", 0.1667, 0.8333, 0.0691], ["N", 0.0, 0.0, 0.0691], ["N", 0.1667, 0.3333, 0.0691], ["N", 0.3333, 0.6667, 0.0691], ["N", 0.3333, 0.1667, 0.0691], ["N", 0.5, 0.5, 0.0691], ["N", 0.6667, 0.8333, 0.0691], ["N", 0.5, 0.0, 0.0691], ["N", 0.6667, 0.3333, 0.0691], ["N", 0.8333, 0.6667, 0.0691], ["N", 0.8333, 0.1667, 0.0691], ["Ga", 0.0, 0.5, 0.1108], ["Ga", 0.1667, 0.8333, 0.1108], ["Ga", 0.0, 0.0, 0.1108], ["Ga", 0.1667, 0.3333, 0.1108], ["Ga", 0.3333, 0.6667, 0.1108], ["Ga", 0.3333, 0.1667, 0.1108], ["Ga", 0.5, 0.5, 0.1108], ["Ga", 0.6667, 0.8333, 0.1108], ["Ga", 0.5, 0.0, 0.1108], ["Ga", 0.6667, 0.3333, 0.1108], ["Ga", 0.8333, 0.6667, 0.1108], ["Ga", 0.8333, 0.1667, 0.1108], ["N", 0.1667, 0.6667, 0.1245], ["N", 0.3333, 1.0, 0.1245], ["N", 0.1667, 0.1667, 0.1245], ["N", 0.3333, 0.5, 0.1245], ["N", 0.5, 0.8333, 0.1245], ["N", 0.5, 0.3333, 0.1245], ["N", 0.6667, 0.6667, 0.1245], ["N", 0.8333, 1.0, 0.1245], ["N", 0.6667, 0.1667, 0.1245], ["N", 0.8333, 0.5, 0.1245], ["N", 0.0, 0.8333, 0.1245], ["N", 1.0, 0.3333, 0.1245], ["Ga", 0.1667, 0.6667, 0.1662], ["Ga", 0.3333, 1.0, 0.1662], ["Ga", 0.1667, 0.1667, 0.1662], ["Ga", 0.3333, 0.5, 0.1662], ["Ga", 0.5, 0.8333, 0.1662], ["Ga", 0.5, 0.3333, 0.1662], ["Ga", 0.6667, 0.6667, 0.1662], ["Ga", 0.8333, 1.0, 0.1662], ["Ga", 0.6667, 0.1667, 0.1662], ["Ga", 0.8333, 0.5, 0.1662], ["Ga", 0.0, 0.8333, 0.1662], ["Ga", 1.0, 0.3333, 0.1662], ["N", 0.0, 0.5, 0.1799], ["N", 0.1667, 0.8333, 0.1799], ["N", 0.0, 0.0, 0.1799], ["N", 0.1667, 0.3333, 0.1799], ["N", 0.3333, 0.6667, 0.1799], ["N", 0.3333, 0.1667, 0.1799], ["N", 0.5, 0.5, 0.1799], ["N", 0.6667, 0.8333, 0.1799], ["N", 0.5, 0.0, 0.1799], ["N", 0.6667, 0.3333, 0.1799], ["N", 0.8333, 0.6667, 0.1799], ["N", 0.8333, 0.1667, 0.1799], ["Ga", 0.0, 0.5, 0.2216], ["Ga", 0.1667, 0.8333, 0.2216], ["Ga", 0.0, 0.0, 0.2216], ["Ga", 0.1667, 0.3333, 0.2216], ["Ga", 0.3333, 0.6667, 0.2216], ["Ga", 0.3333, 0.1667, 0.2216], ["Ga", 0.5, 0.5, 0.2216], ["Ga", 0.6667, 0.8333, 0.2216], ["Ga", 0.5, 0.0, 0.2216], ["Ga", 0.6667, 0.3333, 0.2216], ["Ga", 0.8333, 0.6667, 0.2216], ["Ga", 0.8333, 0.1667, 0.2216], ["N", 0.1667, 0.6667, 0.2353], ["N", 0.3333, 1.0, 0.2353], ["N", 0.1667, 0.1667, 0.2353], ["N", 0.3333, 0.5, 0.2353], ["N", 0.5, 0.8333, 0.2353], ["N", 0.5, 0.3333, 0.2353], ["N", 0.6667, 0.6667, 0.2353], ["N", 0.8333, 1.0, 0.2353], ["N", 0.6667, 0.1667, 0.2353], ["N", 0.8333, 0.5, 0.2353], ["N", 0.0, 0.8333, 0.2353], ["N", 1.0, 0.3333, 0.2353], ["H", 0.3333, 1.0, 0.257], ["H", 0.1667, 0.1667, 0.257], ["H", 0.3333, 0.5, 0.257], ["H", 0.5, 0.8333, 0.257], ["H", 0.6667, 0.6667, 0.257], ["H", 0.6667, 0.1667, 0.257], ["H", 0.8333, 0.5, 0.257], ["H", 0.0, 0.8333, 0.257], ["H", 1.0, 0.3333, 0.257], ["Zr", 0.6646, 0.6464, 0.7198], ["O", 0.148, 0.308, 0.9605], ["Zr", 0.2558, 0.0316, 0.9332], ["O", 0.0604, 0.3097, 0.8023], ["Zr", 0.1912, 0.8868, 0.7175], ["O", 0.3845, 0.9346, 0.7367], ["O", 0.6261, 0.8103, 0.7287], ["Sc", 0.2536, 0.1784, 0.766], ["O", 0.5312, 0.0009, 0.961], ["O", 0.0639, 0.7062, 0.7403], ["O", 0.816, 0.1939, 0.6378], ["O", 0.1257, 0.2939, 0.6377], ["Zr", 0.5175, 0.8399, 0.9344], ["Zr", 0.185, 0.7032, 0.9329], ["Zr", 0.8388, 0.1802, 0.7208], ["Zr", 0.9081, 0.6431, 0.7713], ["Zr", 0.9637, 0.0673, 0.87], ["O", 0.3566, 0.7778, 0.9083], ["Zr", 0.2269, 0.4133, 0.8343], ["O", 0.8662, 0.9545, 0.8015], ["O", 0.0323, 0.2283, 0.6926], ["O", 0.1756, 0.1357, 0.911], ["O", 0.8796, 0.1693, 0.8474], ["O", 0.8313, 0.6646, 0.6355], ["O", 0.9819, 0.9782, 0.9593], ["O", 0.3329, 0.4467, 0.7955], ["O", 0.1424, 0.814, 0.6367], ["O", 0.6183, 0.0206, 0.9075], ["O", 0.2038, 0.0953, 0.8035], ["O", 0.6766, 0.1974, 0.743], ["O", 0.6123, 0.7468, 0.9094], ["O", 0.35, 0.0643, 0.8547], ["Zr", 0.9645, 0.521, 0.7119], ["O", 0.023, 0.5741, 0.9065], ["Zr", 0.2027, 0.9439, 0.8242], ["O", 0.5245, 0.2039, 0.6918], ["O", 0.1487, 0.7574, 0.8492], ["O", 0.5089, 0.3756, 0.8794], ["Zr", 0.1873, 0.6861, 0.6586], ["O", 0.8144, 0.655, 0.9618], ["Sc", 0.9887, 0.3363, 0.6588], ["O", 0.6295, 0.308, 0.639], ["O", 0.8336, 0.6607, 0.9083], ["Zr", 0.5126, 0.0473, 0.8734], ["O", 0.6024, 0.4668, 0.6969], ["O", 0.5041, 0.9996, 0.6385], ["O", 0.8945, 0.9694, 0.9084], ["O", 0.7567, 0.5898, 0.8043], ["O", 0.4509, 0.6176, 0.6975], ["O", 0.1943, 0.3153, 0.7478], ["Zr", 0.5853, 0.739, 0.8668], ["Zr", 0.8026, 0.7976, 0.9331], ["O", 0.0126, 0.5503, 0.961], ["Zr", 0.5075, 0.0481, 0.7697], ["O", 0.0044, 0.391, 0.7371], ["O", 0.6621, 0.0414, 0.7946], ["O", 0.7784, 0.7376, 0.758], ["Sc", 0.8672, 0.1358, 0.804], ["Zr", 0.0163, 0.161, 0.9356], ["O", 0.4202, 0.1044, 0.9072], ["O", 0.7007, 0.3459, 0.961], ["O", 0.3431, 0.6938, 0.96], ["O", 0.797, 0.5014, 0.736], ["Zr", 0.4233, 0.7699, 0.7252], ["Sc", 0.3286, 0.208, 0.8784], ["O", 0.8084, 0.7579, 0.6921], ["O", 0.364, 0.9274, 0.8035], ["O", 0.0333, 0.5105, 0.6362], ["Zr", 0.8473, 0.5122, 0.9343], ["O", 0.0335, 0.6936, 0.6856], ["Zr", 0.5046, 0.6624, 0.6557], ["O", 0.8468, 0.0766, 0.7551], ["Zr", 0.5942, 0.3222, 0.7285], ["Sc", 0.011, 0.7241, 0.8809], ["O", 0.509, 0.8787, 0.8511], ["Zr", 0.7066, 0.8795, 0.7689], ["Zr", 0.8901, 0.3305, 0.8733], ["O", 0.8752, 0.5093, 0.8549], ["O", 0.4518, 0.1986, 0.7601], ["Zr", 0.6525, 0.4304, 0.8504], ["O", 0.5448, 0.4732, 0.7513], ["O", 0.3416, 0.6648, 0.6366], ["O", 0.4957, 0.4983, 0.6374], ["O", 0.6649, 0.8172, 0.9614], ["O", 0.696, 0.0542, 0.6942], ["O", 0.1415, 0.8432, 0.9105], ["O", 0.7864, 0.3351, 0.9105], ["Zr", 0.8409, 0.7923, 0.8253], ["O", 0.0142, 0.9077, 0.8535], ["O", 0.3089, 0.3138, 0.6882], ["Zr", 0.5424, 0.5182, 0.7922], ["O", 0.0013, 0.9876, 0.6385], ["O", 0.8394, 0.3389, 0.6903], ["O", 0.7753, 0.897, 0.8552], ["O", 0.1718, 0.0084, 0.7437], ["O", 0.4878, 0.8293, 0.7691], ["O", 0.9756, 0.2321, 0.8986], ["Zr", 0.2206, 0.4065, 0.7101], ["Zr", 0.4271, 0.7773, 0.8125], ["O", 0.5205, 0.3677, 0.8184], ["O", 0.8427, 0.1615, 0.958], ["O", 0.667, 0.234, 0.8594], ["O", 0.5985, 0.7311, 0.8047], ["O", 0.3184, 0.187, 0.6393], ["O", 0.9776, 0.5154, 0.7864], ["O", 0.6561, 0.8191, 0.6376], ["O", 0.6881, 0.6371, 0.8536], ["O", 0.131, 0.9775, 0.6856], ["O", 0.129, 0.5079, 0.6869], ["Sc", 0.4941, 0.3372, 0.664], ["O", 0.2334, 0.6121, 0.8058], ["Zr", 0.1416, 0.4572, 0.772], ["Zr", 0.9539, 0.8049, 0.6618], ["Zr", 0.6381, 0.1455, 0.6633], ["O", 0.4013, 0.5981, 0.8471], ["O", 0.0791, 0.45, 0.8522], ["O", 0.2032, 0.8564, 0.9618], ["Zr", 0.1529, 0.152, 0.6644], ["Sc", 0.6823, 0.1743, 0.9385], ["O", 0.3406, 0.1662, 0.9637], ["Sc", 0.0495, 0.5847, 0.8269], ["O", 0.0138, 0.784, 0.8036], ["O", 0.2797, 0.5859, 0.7402], ["O", 0.3127, 0.7946, 0.6921], ["O", 0.1801, 0.2372, 0.8565]]}, "definitions": "The barrier for holes is the channel's valence edge less the insulator's, and that for electrons is the insulator's conduction edge less the channel's. By our own rule, the glass's valence edge passes over one filled level for every 20 anions, which in oxides usually puts it 0.2 to 0.7 eV under the highest, and with nitrogen can put it further. Its conduction edge passes over up to as many empty levels that are spread over fewer than ten atoms.", "run_times": ["r²SCAN and HSE06 on the channel's crystal (4 atoms): 11 s on 16 vCPUs (Intel Xeon).", "melt, quench and vibrations of the glass with PET-MAD, 6 runs (87 atoms): 1,671 to 1,768 s each on 4 vCPUs (AMD EPYC).", "r²SCAN relaxation of the glass in the DFT code, 6 runs (87 atoms): 64 to 250 s each on 16 vCPUs (AMD EPYC, Intel Xeon).", "levels of the glass in the DFT code, once with HSE06 and twice with dielectric-dependent PBE0, 6 runs (87 atoms): 143 to 413 s each on 16 vCPUs (AMD EPYC).", "melt and quench of the insulator on the channel with PET-MAD, 10 runs (293 atoms): 1,085 to 1,841 s each on 16 vCPUs (AMD EPYC, Intel Xeon).", "r²SCAN relaxation of the stack in the DFT code, 10 runs (383 atoms): 348 to 1,406 s each on 16 vCPUs (AMD EPYC, Intel Xeon)."]}